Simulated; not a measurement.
{"material": "amorphous BeO on monolayer MoTe₂", "family": "amorphous insulators on monolayer channels", "design": {"channel": "MoTe2", "host": "Be", "guest": null, "share": 0.2, "nitrogen": 0}, "what": "one periodic stack of amorphous BeO and monolayer MoTe₂, with two interfaces", "formula": "Be104Mo12H8O108Te24", "method": "A stack is periodic, with one perfect trigonal prismatic sheet of 12 formula units between the two faces of a film of the insulator. The film was melted and quenched alone by the learned potential PET-MAD, with every mass set to 25 u, and four hydrogens on each face, which extra anions balance (two H₂O in an oxide). Restraints kept it within 21 Å, the anions apart, and each hydrogen on an anion near its face. That potential, with D3's dispersion, laid the sheet on the film and set the stack's height. Then r²SCAN+rVV10 relaxed its atoms for up to about eight steps at Γ, and r²SCAN at one other k-point lined up the sheet and the film's middle by the potentials at their atoms. The insulator's edges are medians over 6 cells of the glass alone, which PET-MAD quenched and r²SCAN relaxed. They are from PBE0 with 1/ε∞ of exact exchange, in one snapshot of PET-MAD's zero-point and 300 K vibrations. The sheet is cut from the 2H crystal, as r²SCAN+rVV10 relaxes that. Its edges are the free sheet's in HSE06, each moved as spin–orbit coupling moves r²SCAN's. The code is our DFT code, but for the crystal, the spin–orbit shifts and the glass's ε∞, which are VASP's.", "check_against_measurements": {"summary": "This method failed its check, against 20 barriers for holes by photoemission on MoS₂ and WS₂ of one or more layers. A change of insulator was 1.31 eV off (root mean square), where 0.5 was allowed and predicting no change gives 1.28. The values were 1.0 eV off, and the worst, one each of TiO₂ and ZnO, 2.5 eV. Three changes of channel on silica were 0.95 eV off, against 0.57. Six conduction edges by internal photoemission were from 0.4 eV too low to 1.4 eV too high. These figures are from before hydrogen was tethered to the anions in the melt. The channel's gap, which the barrier for electrons subtracts, is unchecked, as are the density, the permittivity and the bonds.", "properties": {}}, "caveats": ["The barriers rest on the dipoles of the film's faces, which the potential and the assumed amount of hydrogen set, and the standard errors leave that out. The potential feels no long-range field, and nothing keeps a film unpolarised. So a stack's barriers are for the film's middle, between faces whose own can differ by 2 eV. An insulator that is grown on a sheet may meet it quite differently, and its screening of the sheet's gap isn't included.", "A stack has a gap if r²SCAN gives it over 0.3 eV at its one k-point. The others are averaged in, and the mean is unsound if they are the majority.", "By our own rule, a cell is partly crystallised if its cations' strongest Bragg peak is over half a perfect crystal's. Glassy ones have 0.15 to 0.4 of it, and some lie between.", "The hybrid's gaps of these glasses can miss those of real films by about 2 eV either way. Silica's is 9.9 eV against a measured 8.9 (Afanas'ev and Stesmans, 2000).", "The quick quench leaves defects in some films, such as molecules of water, or silicon with under four anions."], "this_stack": {"electron_barrier_ev": 3.203, "hole_barrier_ev": 3.759, "r2scan_gap_at_one_k_point_ev": 1.515}, "mean_of_all_stacks": {"electron_barrier_ev": 3.506, "hole_barrier_ev": 3.456, "percent_with_a_gap": 100.0}, "partly_crystallised": false, "strongest_bragg_peak_of_the_cations": 0.129, "closest_pair_across_without_hydrogen": {"atoms": "Te–Be", "angstrom": 3.08}, "hydrogens_on_no_anion": 0, "oxygens_with_two_or_more_hydrogens": 1, "quench_ps": 15.6, "structure_from_learned_potential": {"lattice_angstrom": [[12.271, 0.0, 0.0], [-6.135, 10.627, 0.0], [0.0, 0.0, 23.099]], "sites_fractional": [["Mo", 0.1673, 0.6603, 0.0997], ["Te", 0.8341, 0.3274, 0.0194], ["Te", 0.8346, 0.3288, 0.174], ["Mo", 0.3342, 0.9939, 0.0999], ["Te", 0.0018, 0.6619, 0.021], ["Te", 0.9998, 0.6598, 0.1775], ["Mo", 0.1681, 0.1606, 0.0988], ["Te", 0.832, 0.8239, 0.0245], ["Te", 0.8359, 0.8288, 0.1794], ["Mo", 0.3337, 0.4937, 0.1012], ["Te", 0.0008, 0.159, 0.0207], ["Te", 0.0026, 0.1619, 0.176], ["Mo", 0.5006, 0.8274, 0.1017], ["Te", 0.17, 0.495, 0.021], ["Te", 0.1654, 0.493, 0.1776], ["Mo", 0.5009, 0.3271, 0.0995], ["Te", 0.167, 0.9928, 0.0213], ["Te", 0.1675, 0.9945, 0.1778], ["Mo", 0.6674, 0.6604, 0.1027], ["Te", 0.3348, 0.329, 0.0215], ["Te", 0.3339, 0.3259, 0.1775], ["Mo", 0.8348, 0.9938, 0.0999], ["Te", 0.5012, 0.6603, 0.026], ["Te", 0.5003, 0.6606, 0.1803], ["Mo", 0.6666, 0.1612, 0.0983], ["Te", 0.3351, 0.8267, 0.0226], ["Te", 0.3327, 0.827, 0.1784], ["Mo", 0.8339, 0.4955, 0.0978], ["Te", 0.4994, 0.1601, 0.021], ["Te", 0.5013, 0.1602, 0.1776], ["Mo", 0.001, 0.8274, 0.1004], ["Te", 0.6657, 0.4955, 0.0215], ["Te", 0.6681, 0.4923, 0.178], ["Mo", 0.002, 0.3276, 0.0978], ["Te", 0.6666, 0.9931, 0.0228], ["Te", 0.669, 0.9964, 0.1768], ["O", 0.3121, 0.1965, 0.8319], ["Be", 0.3671, 0.1413, 0.4521], ["Be", 0.276, 0.6549, 0.73], ["Be", 0.7863, 0.7889, 0.5736], ["O", 0.943, 0.7184, 0.8605], ["Be", 0.4163, 0.9669, 0.4881], ["Be", 0.1515, 0.1658, 0.4531], ["Be", 0.538, 0.2382, 0.3704], ["Be", 0.6031, 0.8735, 0.6359], ["Be", 0.9363, 0.6671, 0.6264], ["O", 0.4843, 0.2616, 0.4874], ["Be", 0.6882, 0.8737, 0.4456], ["O", 0.4893, 0.762, 0.5972], ["O", 0.7818, 0.018, 0.4442], ["O", 0.8009, 0.9739, 0.7536], ["O", 0.0679, 0.6778, 0.7952], ["Be", 0.9542, 0.004, 0.8736], ["O", 0.9495, 0.2491, 0.4011], ["O", 0.5233, 0.5328, 0.7851], ["Be", 0.25, 0.0163, 0.5512], ["Be", 0.5738, 0.5371, 0.6097], ["Be", 0.5829, 0.2604, 0.8294], ["Be", 0.3734, 0.4718, 0.7867], ["O", 0.2858, 0.6929, 0.793], ["Be", 0.0726, 0.6854, 0.7227], ["O", 0.4196, 0.8859, 0.4377], ["Be", 0.6128, 0.6852, 0.8943], ["Be", 0.8387, 0.8793, 0.7301], ["O", 0.158, 0.7996, 0.4524], ["Be", 0.8399, 0.7487, 0.8686], ["O", 0.1485, 0.1142, 0.3384], ["Be", 0.7361, 0.3573, 0.366], ["Be", 0.269, 0.4368, 0.4382], ["O", 0.58, 0.7756, 0.7874], ["O", 0.392, 0.6625, 0.6997], ["O", 0.1634, 0.8266, 0.6961], ["O", 0.8881, 0.7502, 0.5898], ["O", 0.3034, 0.4342, 0.7299], ["O", 0.0759, 0.2995, 0.577], ["O", 0.3359, 0.0182, 0.7678], ["O", 0.4868, 0.7701, 0.3543], ["O", 0.6383, 0.208, 0.3471], ["Be", 0.9161, 0.7391, 0.3744], ["Be", 0.0034, 0.6929, 0.4502], ["Be", 0.2, 0.5756, 0.37], ["O", 0.6169, 0.3788, 0.3906], ["Be", 0.612, 0.5178, 0.3943], ["O", 0.0772, 0.7327, 0.5924], ["Be", 0.7285, 0.1666, 0.7926], ["O", 0.9571, 0.5847, 0.4959], ["O", 0.4595, 0.437, 0.557], ["Be", 0.5082, 0.7686, 0.732], ["Be", 0.5027, 0.811, 0.9012], ["O", 0.0287, 0.1096, 0.4901], ["O", 0.6985, 0.5009, 0.7291], ["Be", 0.8131, 0.2237, 0.5456], ["Be", 0.4086, 0.088, 0.7131], ["O", 0.8898, 0.3059, 0.6053], ["Be", 0.8826, 0.1066, 0.4021], ["Be", 0.9741, 0.0275, 0.6514], ["O", 0.3, 0.5396, 0.3907], ["O", 0.507, 0.5466, 0.8997], ["O", 0.6323, 0.8209, 0.9081], ["O", 0.5192, 0.5362, 0.6708], ["Be", 0.0126, 0.3323, 0.343], ["O", 0.6654, 0.1717, 0.537], ["Be", 0.8284, 0.086, 0.7154], ["O", 0.7474, 0.1496, 0.72], ["O", 0.6337, 0.0264, 0.8106], ["O", 0.6081, 0.519, 0.4617], ["Be", 0.0717, 0.798, 0.8265], ["O", 0.86, 0.248, 0.8245], ["O", 0.2968, 0.7574, 0.6227], ["O", 0.1054, 0.5264, 0.5535], ["Be", 0.8407, 0.8083, 0.4583], ["Be", 0.0411, 0.4462, 0.7062], ["Be", 0.1755, 0.2474, 0.3579], ["O", 0.5835, 0.81, 0.4912], ["O", 0.4367, 0.882, 0.8718], ["O", 0.0819, 0.3509, 0.6822], ["Be", 0.6122, 0.8591, 0.3227], ["O", 0.8552, 0.1071, 0.5489], ["Be", 0.9271, 0.3921, 0.8203], ["Be", 0.7621, 0.289, 0.7194], ["O", 0.6558, 0.0222, 0.6186], ["Be", 0.9551, 0.5201, 0.3613], ["O", 0.1323, 0.5894, 0.7158], ["O", 0.6745, 0.0089, 0.3176], ["O", 0.0444, 0.069, 0.5914], ["O", 0.1678, 0.1939, 0.7459], ["O", 0.7585, 0.6284, 0.358], ["O", 0.2846, 0.9753, 0.6074], ["Be", 0.0207, 0.8059, 0.563], ["O", 0.9587, 0.9229, 0.6912], ["Be", 0.7707, 0.9244, 0.8965], ["Be", 0.3631, 0.1223, 0.6187], ["Be", 0.2087, 0.9183, 0.7475], ["O", 0.2968, 0.4589, 0.8413], ["O", 0.0724, 0.0442, 0.8408], ["Be", 0.1802, 0.9363, 0.4689], ["O", 0.7455, 0.805, 0.4114], ["Be", 0.1513, 0.3962, 0.8348], ["Be", 0.9353, 0.1888, 0.8488], ["O", 0.3298, 0.0191, 0.4929], ["O", 0.3554, 0.1651, 0.6829], ["Be", 0.855, 0.4449, 0.482], ["Be", 0.5693, 0.5472, 0.5169], ["O", 0.3878, 0.6754, 0.8959], ["O", 0.7001, 0.807, 0.3093], ["O", 0.2147, 0.2943, 0.4212], ["O", 0.7042, 0.3225, 0.6623], ["O", 0.0818, 0.8878, 0.7759], ["Be", 0.2132, 0.0514, 0.373], ["O", 0.5779, 0.8983, 0.7036], ["Be", 0.5755, 0.5187, 0.7263], ["Be", 0.2318, 0.572, 0.523], ["O", 0.2147, 0.9273, 0.356], ["Be", 0.5188, 0.0136, 0.8424], ["O", 0.635, 0.6611, 0.5596], ["Be", 0.7238, 0.4213, 0.796], ["Be", 0.1774, 0.3126, 0.7153], ["O", 0.8904, 0.2348, 0.2948], ["Be", 0.5952, 0.7674, 0.5555], ["O", 0.6784, 0.2745, 0.779], ["O", 0.8698, 0.0641, 0.8833], ["Be", 0.9045, 0.3227, 0.4359], ["O", 0.7, 0.6643, 0.851], ["Be", 0.181, 0.3726, 0.6262], ["Be", 0.3884, 0.5526, 0.8846], ["Be", 0.4053, 0.8342, 0.3681], ["Be", 0.216, 0.8271, 0.6293], ["O", 0.5197, 0.0933, 0.6808], ["Be", 0.8045, 0.6452, 0.7238], ["O", 0.1281, 0.3148, 0.3174], ["O", 0.0607, 0.4803, 0.3535], ["Be", 0.6013, 0.2547, 0.5329], ["Be", 0.1381, 0.5997, 0.7945], ["Be", 0.8208, 0.8803, 0.3483], ["Be", 0.0219, 0.8425, 0.7115], ["Be", 0.6057, 0.3904, 0.4626], ["O", 0.9022, 0.4026, 0.708], ["O", 0.508, 0.2275, 0.5908], ["Be", 0.5781, 0.2118, 0.6426], ["Be", 0.5795, 0.5084, 0.8482], ["O", 0.8605, 0.8923, 0.5148], ["O", 0.3186, 0.7157, 0.5062], ["Be", 0.7866, 0.0252, 0.6049], ["O", 0.2231, 0.2698, 0.6474], ["Be", 0.9418, 0.6078, 0.8305], ["Be", 0.6464, 0.694, 0.7897], ["O", 0.8485, 0.4059, 0.4137], ["Be", 0.6585, 0.9273, 0.7753], ["O", 0.2039, 0.0756, 0.4402], ["O", 0.674, 0.4958, 0.613], ["Be", 0.1522, 0.7821, 0.378], ["Be", 0.0093, 0.3833, 0.5543], ["O", 0.6099, 0.3972, 0.839], ["Be", 0.8166, 0.0909, 0.3102], ["Be", 0.6689, 0.6965, 0.3535], ["Be", 0.1867, 0.1721, 0.5996], ["Be", 0.4404, 0.6262, 0.3701], ["Be", 0.4317, 0.2842, 0.5497], ["O", 0.4482, 0.9643, 0.3327], ["Be", 0.6918, 0.4411, 0.6683], ["Be", 0.5955, 0.0428, 0.5645], ["Be", 0.3568, 0.7433, 0.8477], ["Be", 0.0112, 0.0094, 0.3346], ["O", 0.1984, 0.876, 0.8738], ["Be", 0.9713, 0.2563, 0.637], ["O", 0.5371, 0.5809, 0.3659], ["O", 0.9016, 0.1053, 0.6574], ["O", 0.9428, 0.8678, 0.3404], ["O", 0.474, 0.9347, 0.5394], ["Be", 0.3847, 0.8041, 0.5706], ["O", 0.8582, 0.4716, 0.8224], ["O", 0.3092, 0.509, 0.6166], ["O", 0.7276, 0.8726, 0.6052], ["Be", 0.7636, 0.4861, 0.5696], ["O", 0.2489, 0.7223, 0.3787], ["Be", 0.1533, 0.1798, 0.8139], ["O", 0.8632, 0.8712, 0.8939], ["O", 0.285, 0.482, 0.5033], ["Be", 0.0267, 0.5975, 0.5564], ["Be", 0.0126, 0.9879, 0.5295], ["Be", 0.2614, 0.2058, 0.699], ["O", 0.8965, 0.0407, 0.3436], ["O", 0.4005, 0.1377, 0.383], ["Be", 0.3583, 0.0046, 0.3538], ["Be", 0.3654, 0.106, 0.8212], ["O", 0.7146, 0.3999, 0.5136], ["Be", 0.4646, 0.8207, 0.4853], ["O", 0.1025, 0.9299, 0.5281], ["Be", 0.3507, 0.4714, 0.5575], ["Be", 0.8591, 0.3965, 0.6414], ["O", 0.9376, 0.6862, 0.6985], ["Be", 0.27, 0.7665, 0.4488], ["O", 0.9272, 0.7633, 0.4429], ["O", 0.7599, 0.7353, 0.7435], ["O", 0.0808, 0.2536, 0.8384], ["O", 0.8291, 0.4564, 0.317], ["O", 0.8893, 0.5214, 0.6041], ["O", 0.4895, 0.1265, 0.8503], ["Be", 0.3853, 0.5236, 0.6795], ["Be", 0.5896, 0.0664, 0.3322], ["O", 0.076, 0.4656, 0.821], ["Be", 0.3612, 0.6759, 0.6336], ["Be", 0.8599, 0.024, 0.4974], ["Be", 0.6147, 0.0424, 0.6858], ["O", 0.0043, 0.6692, 0.3733], ["O", 0.9052, 0.3357, 0.5021], ["Be", 0.0078, 0.1653, 0.5507], ["O", 0.29, 0.1671, 0.5651], ["H", 0.7646, 0.5782, 0.3272], ["H", 0.832, 0.2655, 0.2892], ["H", 0.8298, 0.4451, 0.2761], ["H", 0.1064, 0.2772, 0.2797], ["H", 0.1816, 0.9034, 0.9103], ["H", 0.28, 0.8787, 0.8767], ["H", 0.3534, 0.252, 0.864], ["H", 0.0756, 0.9817, 0.8137]]}, "structure_after_r2scan": {"lattice_angstrom": [[12.271, 0.0, 0.0], [-6.135, 10.627, 0.0], [0.0, 0.0, 23.099]], "sites_fractional": [["Mo", 0.0967, 0.5959, 0.1023], ["Te", 0.7619, 0.2623, 0.0252], ["Te", 0.7624, 0.2641, 0.1792], ["Mo", 0.2635, 0.9302, 0.1038], ["Te", 0.9303, 0.5959, 0.0238], ["Te", 0.9315, 0.5984, 0.1792], ["Mo", 0.0966, 0.0946, 0.1034], ["Te", 0.7594, 0.7567, 0.0268], ["Te", 0.7657, 0.7617, 0.181], ["Mo", 0.2619, 0.429, 0.1042], ["Te", 0.9299, 0.0946, 0.026], ["Te", 0.9282, 0.094, 0.1807], ["Mo", 0.4269, 0.7609, 0.1043], ["Te", 0.0966, 0.4283, 0.0248], ["Te", 0.0948, 0.4299, 0.1806], ["Mo", 0.4314, 0.2631, 0.1041], ["Te", 0.0989, 0.9306, 0.0246], ["Te", 0.0963, 0.9288, 0.1816], ["Mo", 0.5946, 0.5925, 0.1053], ["Te", 0.264, 0.263, 0.0261], ["Te", 0.2629, 0.2619, 0.1813], ["Mo", 0.7616, 0.9268, 0.1031], ["Te", 0.4293, 0.595, 0.0282], ["Te", 0.428, 0.595, 0.1833], ["Mo", 0.5939, 0.0961, 0.1039], ["Te", 0.2633, 0.7633, 0.0254], ["Te", 0.2612, 0.7619, 0.1819], ["Mo", 0.7626, 0.431, 0.1023], ["Te", 0.4296, 0.0969, 0.0255], ["Te", 0.4292, 0.096, 0.1826], ["Mo", 0.9322, 0.7637, 0.1019], ["Te", 0.595, 0.4292, 0.0252], ["Te", 0.5978, 0.4285, 0.1829], ["Mo", 0.9297, 0.2621, 0.103], ["Te", 0.593, 0.9298, 0.0271], ["Te", 0.5943, 0.9269, 0.1806], ["O", 0.3155, 0.198, 0.8351], ["Be", 0.3794, 0.1515, 0.4499], ["Be", 0.2885, 0.6627, 0.7311], ["Be", 0.7986, 0.8003, 0.5728], ["O", 0.9552, 0.7294, 0.8606], ["Be", 0.4291, 0.9791, 0.4862], ["Be", 0.1637, 0.1757, 0.4514], ["Be", 0.5512, 0.249, 0.3698], ["Be", 0.6155, 0.8852, 0.6342], ["Be", 0.948, 0.6777, 0.6256], ["O", 0.4954, 0.2723, 0.486], ["Be", 0.699, 0.8842, 0.4435], ["O", 0.5018, 0.7735, 0.5956], ["O", 0.7928, 0.029, 0.4432], ["O", 0.8128, 0.9855, 0.7538], ["O", 0.0799, 0.6872, 0.7955], ["Be", 0.9622, 0.0101, 0.8752], ["O", 0.9637, 0.2608, 0.4012], ["O", 0.5357, 0.5448, 0.7851], ["Be", 0.261, 0.0265, 0.5497], ["Be", 0.5852, 0.5477, 0.6091], ["Be", 0.5914, 0.2686, 0.8297], ["Be", 0.3853, 0.4836, 0.7867], ["O", 0.2981, 0.7015, 0.794], ["Be", 0.0858, 0.6953, 0.7226], ["O", 0.4316, 0.8972, 0.4362], ["Be", 0.6249, 0.6938, 0.8968], ["Be", 0.8511, 0.891, 0.7307], ["O", 0.1702, 0.8111, 0.4502], ["Be", 0.8526, 0.7597, 0.8724], ["O", 0.1596, 0.1248, 0.3363], ["Be", 0.7486, 0.3678, 0.365], ["Be", 0.2828, 0.4475, 0.4366], ["O", 0.5927, 0.7878, 0.7871], ["O", 0.4047, 0.6748, 0.6991], ["O", 0.1775, 0.8356, 0.6956], ["O", 0.8998, 0.7606, 0.5886], ["O", 0.3153, 0.4475, 0.7296], ["O", 0.0879, 0.3099, 0.5765], ["O", 0.3471, 0.0275, 0.768], ["O", 0.5006, 0.7833, 0.3521], ["O", 0.6514, 0.2195, 0.3467], ["Be", 0.9279, 0.7512, 0.3722], ["Be", 0.0155, 0.7041, 0.4482], ["Be", 0.2134, 0.5874, 0.3688], ["O", 0.6288, 0.3903, 0.3892], ["Be", 0.6234, 0.53, 0.3928], ["O", 0.0891, 0.7431, 0.5914], ["Be", 0.7389, 0.1762, 0.7925], ["O", 0.9697, 0.5964, 0.4943], ["O", 0.4707, 0.4466, 0.5563], ["Be", 0.5219, 0.7815, 0.7313], ["Be", 0.5128, 0.8198, 0.9044], ["O", 0.0422, 0.1209, 0.4892], ["O", 0.7094, 0.5129, 0.7279], ["Be", 0.8247, 0.2348, 0.5445], ["Be", 0.4197, 0.0977, 0.7132], ["O", 0.9014, 0.3162, 0.6049], ["Be", 0.8935, 0.1181, 0.4008], ["Be", 0.9854, 0.0377, 0.6507], ["O", 0.3138, 0.5519, 0.3896], ["O", 0.5191, 0.555, 0.8997], ["O", 0.6426, 0.8286, 0.9091], ["O", 0.5311, 0.5481, 0.6703], ["Be", 0.0256, 0.3443, 0.3423], ["O", 0.677, 0.1828, 0.5351], ["Be", 0.8395, 0.0965, 0.7151], ["O", 0.7581, 0.1598, 0.7194], ["O", 0.6437, 0.0365, 0.8108], ["O", 0.6175, 0.5293, 0.4602], ["Be", 0.0836, 0.8085, 0.8266], ["O", 0.8712, 0.2566, 0.8237], ["O", 0.3094, 0.7696, 0.6211], ["O", 0.1178, 0.5373, 0.5523], ["Be", 0.853, 0.8199, 0.4568], ["Be", 0.0525, 0.4558, 0.7062], ["Be", 0.1903, 0.259, 0.3559], ["O", 0.5942, 0.8191, 0.4892], ["O", 0.4478, 0.8912, 0.8734], ["O", 0.0929, 0.3605, 0.6821], ["Be", 0.6256, 0.8735, 0.3193], ["O", 0.8673, 0.1181, 0.5477], ["Be", 0.9388, 0.401, 0.8217], ["Be", 0.7732, 0.2996, 0.7189], ["O", 0.6685, 0.0345, 0.6169], ["Be", 0.9686, 0.5324, 0.3597], ["O", 0.1449, 0.5985, 0.7161], ["O", 0.6897, 0.0241, 0.3146], ["O", 0.056, 0.0792, 0.5907], ["O", 0.182, 0.2069, 0.7461], ["O", 0.7709, 0.6405, 0.356], ["O", 0.2952, 0.9856, 0.606], ["Be", 0.0323, 0.8156, 0.5614], ["O", 0.9708, 0.9341, 0.6912], ["Be", 0.7818, 0.9311, 0.9005], ["Be", 0.374, 0.1318, 0.6179], ["Be", 0.2205, 0.9269, 0.747], ["O", 0.3084, 0.4683, 0.8414], ["O", 0.0729, 0.0489, 0.8371], ["Be", 0.1912, 0.9465, 0.4673], ["O", 0.7581, 0.8167, 0.4099], ["Be", 0.1624, 0.4049, 0.8363], ["Be", 0.9441, 0.1947, 0.8484], ["O", 0.341, 0.0298, 0.4914], ["O", 0.3655, 0.1733, 0.6823], ["Be", 0.8666, 0.4564, 0.4807], ["Be", 0.5797, 0.5574, 0.5157], ["O", 0.3987, 0.6839, 0.8972], ["O", 0.7133, 0.8206, 0.3081], ["O", 0.23, 0.3046, 0.4196], ["O", 0.7151, 0.3335, 0.6619], ["O", 0.093, 0.8956, 0.7749], ["Be", 0.2174, 0.0562, 0.3705], ["O", 0.5888, 0.9084, 0.7011], ["Be", 0.5868, 0.5304, 0.7261], ["Be", 0.2441, 0.5825, 0.5214], ["O", 0.227, 0.9378, 0.3529], ["Be", 0.5291, 0.0223, 0.8437], ["O", 0.6456, 0.6713, 0.5584], ["Be", 0.7361, 0.4288, 0.7988], ["Be", 0.1898, 0.3247, 0.7158], ["O", 0.9045, 0.253, 0.2961], ["Be", 0.6055, 0.7766, 0.5534], ["O", 0.6897, 0.2843, 0.7795], ["O", 0.8757, 0.0686, 0.8817], ["Be", 0.9184, 0.3348, 0.4352], ["O", 0.7135, 0.6776, 0.8522], ["Be", 0.1928, 0.383, 0.626], ["Be", 0.3996, 0.5608, 0.8859], ["Be", 0.4189, 0.847, 0.3661], ["Be", 0.2281, 0.8381, 0.6284], ["O", 0.531, 0.1039, 0.6804], ["Be", 0.8163, 0.6561, 0.7238], ["O", 0.1424, 0.3287, 0.318], ["O", 0.074, 0.4928, 0.3536], ["Be", 0.6133, 0.266, 0.5316], ["Be", 0.1501, 0.6089, 0.7957], ["Be", 0.833, 0.8934, 0.3474], ["Be", 0.0317, 0.8521, 0.7112], ["Be", 0.6164, 0.4012, 0.4608], ["O", 0.9138, 0.4132, 0.7076], ["O", 0.5193, 0.2377, 0.5899], ["Be", 0.5891, 0.2227, 0.6421], ["Be", 0.5911, 0.5184, 0.8485], ["O", 0.8721, 0.9032, 0.5133], ["O", 0.3297, 0.7261, 0.5042], ["Be", 0.799, 0.0365, 0.6039], ["O", 0.2355, 0.2803, 0.6467], ["Be", 0.9545, 0.6181, 0.8317], ["Be", 0.6596, 0.7061, 0.7909], ["O", 0.86, 0.416, 0.4131], ["Be", 0.6734, 0.9389, 0.7785], ["O", 0.2127, 0.0826, 0.4375], ["O", 0.6857, 0.5067, 0.612], ["Be", 0.1649, 0.7932, 0.3752], ["Be", 0.0216, 0.3943, 0.5536], ["O", 0.6206, 0.4066, 0.8391], ["Be", 0.8325, 0.1069, 0.3072], ["Be", 0.6807, 0.7085, 0.351], ["Be", 0.1983, 0.1831, 0.5986], ["Be", 0.4535, 0.6391, 0.368], ["Be", 0.4429, 0.2948, 0.5485], ["O", 0.4615, 0.9762, 0.3309], ["Be", 0.7033, 0.4527, 0.6676], ["Be", 0.6072, 0.0538, 0.5629], ["Be", 0.37, 0.7525, 0.8488], ["Be", 0.0218, 0.0222, 0.3315], ["O", 0.2106, 0.8898, 0.8739], ["Be", 0.9823, 0.266, 0.6368], ["O", 0.5495, 0.5927, 0.3637], ["O", 0.9126, 0.1154, 0.6569], ["O", 0.9551, 0.8807, 0.3391], ["O", 0.4855, 0.946, 0.5377], ["Be", 0.3963, 0.8152, 0.5685], ["O", 0.8706, 0.4811, 0.8243], ["O", 0.3204, 0.5187, 0.6158], ["O", 0.7411, 0.8844, 0.6044], ["Be", 0.7751, 0.4976, 0.5684], ["O", 0.262, 0.7343, 0.3765], ["Be", 0.1608, 0.1867, 0.8139], ["O", 0.8772, 0.8804, 0.9017], ["O", 0.2974, 0.4922, 0.5021], ["Be", 0.0393, 0.6087, 0.5548], ["Be", 0.0245, 0.9985, 0.5282], ["Be", 0.2734, 0.2166, 0.6987], ["O", 0.9082, 0.0532, 0.3426], ["O", 0.4149, 0.1484, 0.3823], ["Be", 0.371, 0.0172, 0.351], ["Be", 0.3725, 0.111, 0.8232], ["O", 0.7261, 0.4117, 0.5124], ["Be", 0.4754, 0.83, 0.483], ["O", 0.1138, 0.9398, 0.5266], ["Be", 0.3616, 0.4808, 0.5569], ["Be", 0.8706, 0.407, 0.6406], ["O", 0.9494, 0.6967, 0.6977], ["Be", 0.2819, 0.7783, 0.4464], ["O", 0.9389, 0.7741, 0.4412], ["O", 0.7737, 0.7474, 0.7447], ["O", 0.0909, 0.2618, 0.8395], ["O", 0.8427, 0.4639, 0.3165], ["O", 0.9004, 0.5316, 0.6031], ["O", 0.4991, 0.1351, 0.851], ["Be", 0.3972, 0.5355, 0.6787], ["Be", 0.6032, 0.079, 0.3302], ["O", 0.0874, 0.4749, 0.8223], ["Be", 0.3753, 0.6913, 0.6334], ["Be", 0.8702, 0.0342, 0.4963], ["Be", 0.6256, 0.052, 0.685], ["O", 0.0166, 0.6811, 0.3712], ["O", 0.9177, 0.3471, 0.5015], ["Be", 0.0199, 0.1763, 0.5494], ["O", 0.3009, 0.1776, 0.5636], ["H", 0.7752, 0.5887, 0.3254], ["H", 0.8472, 0.2853, 0.2927], ["H", 0.8394, 0.4675, 0.2752], ["H", 0.1372, 0.3119, 0.2772], ["H", 0.185, 0.9007, 0.9123], ["H", 0.2895, 0.8872, 0.878], ["H", 0.3554, 0.2534, 0.8674], ["H", 0.0799, 0.9871, 0.8112]]}, "definitions": "The barrier for holes is the channel's valence edge less the insulator's, and that for electrons is the insulator's conduction edge less the channel's. By our own rule, the glass's valence edge passes over one filled level for every 20 anions, which in oxides usually puts it 0.2 to 0.7 eV under the highest, and with nitrogen can put it further. Its conduction edge passes over up to as many empty levels that are spread over fewer than ten atoms.", "run_times": ["r²SCAN and HSE06 on the channel in our DFT code, 2 runs (3 to 12 atoms): 17 to 235 s each on 16 vCPUs (AMD EPYC, Intel Xeon).", "melt, quench and vibrations of the glass with PET-MAD, 6 runs (152 atoms): 3,662 to 5,825 s each on 4 vCPUs (AMD EPYC).", "r²SCAN relaxation of the glass in our DFT code, 6 runs (152 atoms): 61 to 230 s each on 16 vCPUs (AMD EPYC, Intel Xeon).", "levels of the glass in our DFT code, once with HSE06 and twice with dielectric-dependent PBE0, 6 runs (152 atoms): 126 to 235 s each on 16 vCPUs (AMD EPYC, Intel Xeon).", "melt and quench of the film with PET-MAD, 16 runs (220 atoms): 1,526 to 5,645 s each on 4 vCPUs (AMD EPYC, Intel Xeon).", "relaxation of the sheet on the film with PET-MAD and D3, 16 runs (256 atoms): 835 to 1,435 s each on 4 vCPUs (AMD EPYC).", "r²SCAN+rVV10 relaxation of the stack in our DFT code, 16 runs (256 atoms): 81 to 168 s each on 16 vCPUs (AMD EPYC)."]}